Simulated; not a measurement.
{"material": "amorphous SiO₂/largely crystalline HfO₂ with an oxide layer of 50% Lu and 50% Ti", "family": "dipole layers between amorphous silica and largely crystalline hafnia", "design": {"dopant": "Lu", "codopant": "Ti", "share": 50}, "added_cations_1e14_per_cm2": {"Lu": 3.63, "Ti": 3.63}, "method": "Learned potentials made this structure. NEP89 quenched the two films, and PET-MAD relaxed them, and then, with every mass set to 25 u, melted the middle of the stack at 5000 K, held it at 3200 K for 4.5 ps, cooled it to 1400 K in 9 ps and then to 100 K, and relaxed it. r²SCAN at 500 eV (PAW, Γ point, dipole correction) then relaxed it for up to 12 steps, towards 0.12 eV/Å. Atoms tagged 0 stayed where the potentials put them, and those tagged 2 moved as one body. The undoped stacks' and crystalline oxides' values were calculated beforehand in the DFT code, with the same PAW files. A threshold shift is the vacuum step of a blank, which is the same stack with a layer of HfO₂, less this stack's.", "check_against_measurements": "This method missed its check: for six elements, differences between mean shifts were 0.32 V off, where 0.25 was allowed and predicting no change gives 0.44. That supports a large change's direction, and not its size. The other quantities are unchecked. No measured shift was compared for Lu. Measured with Ti alone, in other stacks: about +0.25 V for 1 nm of its oxide (Maeng et al., Applied Physics Letters 96, 082905, 2010).", "limits": "There is no silicon channel, gate metal or fixed charge, and the layer was put at the interface by hand. The potentials have no explicit long-range electrostatics. PET-MAD's energies favour large dipoles more than r²SCAN's do, so it probably exaggerates differences between layers. The slab's free faces can set its gap. The melt's height is fixed by an assumed volume for each oxide, which the added thickness mostly repeats.", "note": "This is one small glass. Its step scatters from glass to glass by 0.6 to 1.2 V, depending on the layer, so only the mean of many is a prediction. A state's shares are as the DFT code divides it among the atoms, and another division would give other shares.", "zero_of_the_shifts": "The blank only adds HfO₂ to HfO₂, which should shift nothing, yet its vacuum step lies 0.26 ± 0.05 V from that of the stack with no layer, for an unknown cause. So the zero of these shifts is unsure by about that much, and those from the blank were mostly more negative than the measured ones. This layer's mean shift is negative from the blank and positive from the stack with no layer, so the calculation doesn't show which way it moves a threshold.", "threshold_shift_of_all_cells_V": {"mean": -0.128, "standard_error": 0.069, "cells": 127, "mean_from_the_stack_with_no_layer": 0.135}, "r2SCAN": {"vacuum_step_hafnia_less_silica_eV": -1.377, "slab_gap_eV": 3.506, "highest_filled_state_shares": {"Si": 0.0, "O": 0.95, "Hf": 0.05, "Ti": 0.0, "Lu": 0.0}, "lowest_empty_state_shares": {"Si": 0.01, "O": 0.21, "Hf": 0.03, "Ti": 0.75, "Lu": 0.0}, "threshold_shift_V": -0.229, "largest_force_left_eV_per_angstrom": 0.073, "dopants": {"Lu": {"effective_coordination_number": 5.14, "oxygen_bond_angstrom": 2.186, "share_of_its_oxygens_on_Si": 0.63, "share_of_its_oxygens_on_Hf": 0.58}, "Ti": {"effective_coordination_number": 4.14, "oxygen_bond_angstrom": 1.863, "share_of_its_oxygens_on_Si": 0.4, "share_of_its_oxygens_on_Hf": 0.47}}, "Si_O_Si_bridges": 40, "oxygens_on_one_Si": 16, "O_O_bonds": 0}, "structure_from_the_learned_potentials": {"cell_angstrom": [10.5, 10.5, 29.0], "elements": "Si Si O O Si O O Si O Si Si Si O O O O Si Si O O O O Si O O O O O Si O Si O O O O O Si O Si O Si O O O O O O O O O Si O Si Si Si Si O Si O O O O O Si Si O O O O O O Si O Hf O Hf O O O O O O O O O Hf O Hf Hf O O O O O O Hf Hf O Hf Hf O O O O O O Hf Hf O Hf Hf Hf O O Hf O Hf O O Hf O Hf O O Hf Hf O Hf O O O O O O Hf O O O O Hf O Hf O O O Ti Ti O O O O O Lu O Lu O Lu Ti O O O Ti O O Lu O", "tags": "0110000100011010001011010101101001010110101110000001011100011110110101012221211111212112122112121111211222211121222122222222121122211122112211111111111111111111111111", "positions_angstrom": [[4.136, 7.156, 6.322], [7.097, 0.207, 11.061], [7.711, 3.898, 11.303], [8.192, 3.64, 8.64], [0.783, 10.255, 5.974], [3.46, 0.611, 9.006], [5.888, 6.121, 8.54], [4.792, 6.479, 11.749], [10.328, 5.417, 7.919], [1.398, 2.364, 6.467], [1.23, 7.497, 5.893], [1.786, 5.294, 14.01], [8.145, 9.512, 10.632], [1.045, 3.868, 6.043], [3.02, 0.003, 11.42], [9.166, 0.664, 8.839], [3.33, 0.616, 7.398], [4.938, 7.411, 8.937], [1.933, 5.57, 12.43], [4.761, 0.127, 6.859], [2.353, 4.426, 16.892], [6.295, 6.444, 12.249], [5.347, 4.935, 7.518], [5.7, 6.487, 16.395], [4.253, 4.158, 8.428], [0.669, 6.395, 14.715], [7.31, 9.97, 7.075], [2.176, 4.024, 10.263], [9.508, 8.603, 10.811], [4.71, 5.647, 6.203], [8.138, 2.962, 10.126], [0.608, 2.029, 7.848], [0.932, 1.259, 5.338], [1.166, 1.032, 10.049], [3.703, 7.352, 7.881], [4.413, 4.996, 11.106], [5.804, 9.42, 7.143], [4.249, 2.414, 10.585], [1.247, 5.176, 10.995], [8.168, 1.87, 6.693], [10.437, 1.588, 9.24], [9.794, 10.191, 6.57], [8.204, 9.733, 14.97], [5.496, 0.008, 10.846], [9.288, 7.602, 12.094], [0.265, 6.257, 5.45], [1.03, 7.616, 7.522], [5.348, 8.243, 6.075], [2.071, 10.156, 6.992], [5.714, 8.797, 8.647], [7.937, 3.423, 7.067], [7.288, 1.588, 10.227], [8.584, 0.428, 7.317], [1.408, 0.199, 11.392], [3.812, 3.906, 10.058], [6.715, 7.542, 15.658], [6.418, 3.913, 6.89], [10.377, 4.962, 6.356], [2.784, 7.264, 5.465], [4.498, 7.448, 10.464], [8.091, 6.868, 15.027], [9.728, 2.527, 10.383], [7.429, 0.345, 12.647], [0.256, 6.779, 8.687], [4.106, 0.779, 10.474], [9.624, 7.716, 9.419], [2.973, 2.084, 6.769], [1.237, 6.396, 9.926], [0.846, 8.879, 5.123], [9.631, 3.999, 19.985], [8.918, 4.305, 6.112], [8.577, 0.323, 13.788], [3.553, 0.347, 23.813], [10.172, 7.345, 22.35], [6.039, 2.095, 22.05], [9.029, 5.758, 19.286], [6.036, 5.594, 22.057], [5.102, 3.896, 16.456], [6.821, 2.291, 19.028], [10.036, 7.28, 20.235], [10.072, 3.629, 16.72], [7.187, 5.168, 18.518], [0.787, 9.093, 22.057], [1.401, 1.38, 15.579], [0.785, 5.596, 22.063], [9.71, 5.179, 15.591], [9.967, 0.274, 20.198], [2.26, 2.096, 23.442], [5.703, 0.571, 18.491], [8.801, 3.844, 23.818], [8.762, 2.1, 21.854], [2.185, 7.236, 19.053], [4.668, 0.246, 20.252], [3.515, 2.102, 21.858], [9.978, 9.049, 18.086], [10.172, 3.845, 22.347], [2.999, 2.237, 19.8], [4.624, 7.344, 20.196], [1.257, 7.781, 17.172], [5.664, 3.8, 18.413], [6.037, 9.094, 22.054], [3.282, 5.193, 14.576], [4.897, 9.063, 18.294], [3.513, 9.093, 21.861], [3.55, 3.844, 23.816], [8.759, 5.594, 21.861], [2.258, 5.594, 23.446], [3.373, 9.1, 19.658], [2.059, 3.988, 19.936], [8.86, 8.914, 19.819], [2.258, 9.093, 23.445], [0.708, 0.25, 18.51], [8.801, 0.347, 23.808], [8.8, 7.345, 23.82], [7.508, 9.093, 23.442], [10.053, 6.3, 17.459], [10.176, 0.345, 22.341], [6.36, 3.844, 23.867], [3.51, 5.594, 21.86], [7.509, 2.096, 23.438], [3.55, 7.344, 23.815], [4.925, 0.345, 22.343], [6.362, 0.347, 23.868], [1.11, 3.843, 23.874], [3.125, 5.603, 19.837], [7.507, 5.593, 23.445], [2.963, 7.4, 16.036], [8.219, 10.225, 16.952], [1.112, 0.346, 23.868], [1.11, 7.347, 23.877], [6.359, 7.345, 23.87], [1.117, 1.132, 12.718], [2.135, 9.452, 17.899], [2.139, 0.337, 19.996], [4.922, 3.844, 22.342], [8.762, 9.091, 21.859], [4.641, 3.892, 20.193], [7.554, 7.396, 19.58], [0.788, 2.097, 22.054], [4.922, 7.343, 22.344], [7.224, 8.299, 17.034], [5.898, 7.224, 18.434], [7.522, 10.198, 19.013], [4.315, 2.078, 18.293], [6.56, 0.649, 16.717], [3.993, 5.233, 16.286], [3.846, 8.159, 14.496], [4.422, 5.628, 18.272], [3.91, 7.221, 12.954], [2.795, 9.637, 14.2], [9.986, 10.03, 13.422], [0.564, 9.045, 15.601], [8.803, 2.101, 19.584], [5.662, 8.396, 14.751], [10.091, 3.026, 12.883], [0.435, 9.393, 11.108], [8.185, 5.674, 12.218], [1.258, 3.004, 16.599], [0.917, 3.955, 14.443], [8.882, 4.596, 13.915], [9.49, 1.122, 17.697], [1.221, 0.033, 14.451], [8.978, 1.799, 14.174], [10.279, 4.763, 11.487], [9.687, 8.111, 14.19], [1.511, 2.095, 18.205]]}, "structure_after_r2SCAN": {"cell_angstrom": [10.5, 10.5, 29.0], "elements": "Si Si O O Si O O Si O Si Si Si O O O O Si Si O O O O Si O O O O O Si O Si O O O O O Si O Si O Si O O O O O O O O O Si O Si Si Si Si O Si O O O O O Si Si O O O O O O Si O Hf O Hf O O O O O O O O O Hf O Hf Hf O O O O O O Hf Hf O Hf Hf O O O O O O Hf Hf O Hf Hf Hf O O Hf O Hf O O Hf O Hf O O Hf Hf O Hf O O O O O O Hf O O O O Hf O Hf O O O Ti Ti O O O O O Lu O Lu O Lu Ti O O O Ti O O Lu O", "tags": "0110000100011010001011010101101001010110101110000001011100011110110101012221211111212112122112121111211222211121222122222222121122211122112211111111111111111111111111", "positions_angstrom": [[4.136, 7.156, 6.322], [7.053, 0.201, 10.975], [7.63, 3.804, 11.294], [8.192, 3.64, 8.64], [0.783, 10.255, 5.974], [3.46, 0.611, 9.006], [5.888, 6.121, 8.54], [4.733, 6.466, 11.724], [10.328, 5.417, 7.919], [1.398, 2.364, 6.467], [1.23, 7.497, 5.893], [1.669, 5.256, 13.954], [8.1, 9.496, 10.579], [1.045, 3.868, 6.043], [2.98, -0.014, 11.406], [9.166, 0.664, 8.839], [3.33, 0.616, 7.398], [4.938, 7.411, 8.937], [1.794, 5.576, 12.389], [4.761, 0.127, 6.859], [2.251, 4.412, 16.777], [6.239, 6.435, 12.216], [5.347, 4.935, 7.518], [5.572, 6.468, 16.187], [4.253, 4.158, 8.428], [0.572, 6.343, 14.694], [7.31, 9.97, 7.075], [2.128, 4.021, 10.217], [9.471, 8.596, 10.742], [4.71, 5.647, 6.203], [8.083, 2.911, 10.09], [0.608, 2.029, 7.848], [0.932, 1.259, 5.338], [1.171, 1.062, 10.033], [3.703, 7.352, 7.881], [4.343, 4.992, 11.095], [5.804, 9.42, 7.143], [4.199, 2.414, 10.592], [1.183, 5.165, 10.937], [8.168, 1.87, 6.693], [10.429, 1.589, 9.234], [9.794, 10.191, 6.57], [8.12, 9.674, 14.804], [5.451, -0.006, 10.845], [9.248, 7.566, 11.997], [0.265, 6.257, 5.45], [1.03, 7.616, 7.522], [5.348, 8.243, 6.075], [2.071, 10.156, 6.992], [5.714, 8.797, 8.647], [7.937, 3.423, 7.067], [7.209, 1.549, 10.074], [8.584, 0.428, 7.317], [1.373, 0.18, 11.347], [3.768, 3.898, 10.04], [6.605, 7.523, 15.483], [6.418, 3.913, 6.89], [10.377, 4.962, 6.356], [2.784, 7.264, 5.465], [4.47, 7.453, 10.452], [7.985, 6.836, 14.878], [9.665, 2.464, 10.402], [7.436, 0.458, 12.53], [0.256, 6.779, 8.687], [4.07, 0.778, 10.48], [9.585, 7.703, 9.36], [2.973, 2.084, 6.769], [1.237, 6.424, 9.921], [0.846, 8.879, 5.123], [9.47, 3.963, 19.834], [8.918, 4.305, 6.112], [8.555, 0.296, 13.678], [3.363, 0.318, 23.61], [9.983, 7.316, 22.146], [5.849, 2.066, 21.846], [8.855, 5.722, 19.159], [5.847, 5.565, 21.854], [5.026, 3.861, 16.279], [6.673, 2.248, 18.844], [9.874, 7.261, 20.045], [9.956, 3.601, 16.618], [7.058, 5.13, 18.317], [0.598, 9.064, 21.854], [1.346, 1.332, 15.532], [0.595, 5.567, 21.86], [9.56, 5.141, 15.51], [9.813, 0.235, 19.994], [2.07, 2.067, 23.238], [5.55, 0.537, 18.271], [8.611, 3.815, 23.615], [8.572, 2.071, 21.651], [2.03, 7.169, 18.846], [4.498, 0.231, 20.039], [3.325, 2.073, 21.654], [9.827, 9.018, 17.892], [9.982, 3.816, 22.143], [2.856, 2.182, 19.601], [4.457, 7.315, 19.995], [1.125, 7.709, 17.012], [5.539, 3.764, 18.236], [5.848, 9.065, 21.851], [3.184, 5.105, 14.449], [4.746, 9.03, 18.091], [3.323, 9.064, 21.658], [3.361, 3.815, 23.613], [8.569, 5.565, 21.658], [2.069, 5.565, 23.243], [3.221, 9.067, 19.453], [1.918, 3.939, 19.773], [8.704, 8.889, 19.618], [2.069, 9.064, 23.242], [0.569, 0.211, 18.306], [8.612, 0.318, 23.605], [8.61, 7.316, 23.616], [7.318, 9.064, 23.239], [9.894, 6.272, 17.328], [9.986, 0.316, 22.138], [6.17, 3.814, 23.664], [3.32, 5.565, 21.656], [7.32, 2.067, 23.235], [3.36, 7.315, 23.611], [4.736, 0.316, 22.14], [6.172, 0.318, 23.664], [0.92, 3.814, 23.67], [2.978, 5.543, 19.632], [7.318, 5.564, 23.241], [2.867, 7.36, 15.883], [8.082, 10.197, 16.772], [0.923, 0.317, 23.664], [0.92, 7.318, 23.674], [6.17, 7.316, 23.667], [1.048, 1.114, 12.664], [1.992, 9.394, 17.725], [1.978, 0.286, 19.805], [4.732, 3.815, 22.139], [8.572, 9.062, 21.656], [4.487, 3.863, 19.996], [7.384, 7.364, 19.419], [0.598, 2.068, 21.851], [4.733, 7.314, 22.14], [7.097, 8.262, 16.872], [5.756, 7.199, 18.252], [7.363, 10.166, 18.812], [4.168, 2.049, 18.081], [6.429, 0.624, 16.516], [3.918, 5.197, 16.122], [3.765, 8.165, 14.414], [4.312, 5.595, 18.084], [3.818, 7.168, 12.914], [2.711, 9.635, 14.103], [9.925, 9.972, 13.275], [0.47, 9.024, 15.467], [8.661, 2.062, 19.376], [5.587, 8.436, 14.601], [10.014, 2.979, 12.793], [0.402, 9.386, 11.004], [8.125, 5.629, 12.131], [1.153, 2.994, 16.474], [0.825, 3.9, 14.356], [8.798, 4.538, 13.811], [9.351, 1.093, 17.495], [1.143, 0.013, 14.373], [9.023, 1.722, 14.171], [10.196, 4.743, 11.359], [9.609, 8.071, 14.082], [1.345, 2.078, 18.08]]}, "run_times": ["melt and quench of 2 cells with the learned potential PET-MAD, 64 runs (166 atoms): 2,174 to 5,168 s each on 4 vCPUs (AMD EPYC, Intel Xeon).", "r²SCAN relaxation, 128 runs (166 atoms): 127 to 1,199 s each on 16 vCPUs (AMD EPYC, Intel Xeon).", "HSE06 single point, 3 runs (166 atoms): 508 to 997 s each on 16 vCPUs (AMD EPYC, Intel Xeon)."]}